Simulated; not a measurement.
{"formula": "Y3RuSi3", "space_group": "Pnma", "property": "plasma frequency and Fermi velocity", "method": {"name": "r²SCAN", "program": "The DFT code and BoltzTraP2 26.3.1", "known_error": "In our tests on 28 metals, its plasma frequencies missed the measured ones by 13% in the median and were mostly too high, most of all in the magnets Fe and FeSn, at 1.7 and 2.6 times the measured."}, "notes": ["BoltzTraP2 interpolated the bands from 1212 irreducible k-points. The sums over the Fermi surface are at 300 K, without spin–orbit coupling. The plasma frequency is Drude's, unscreened. All electrons are taken to have one mean free path λ, which isn't calculated. Correlations that make electrons heavier are left out."], "caution": "The crystal's structure or ground state is in some doubt; see the notes after the results.", "values": {"plasma_frequency_eV": 1.81, "rms_fermi_velocity_1e5_m_per_s": 2.42, "resistivity_times_mean_free_path_1e-16_ohm_m2": 39.6, "lowest_plasma_frequency_eV": 1.19, "highest_plasma_frequency_eV": 2.45, "resistivity_times_mean_free_path_along_best_axis_1e-16_ohm_m2": 23.4, "resistivity_times_mean_free_path_along_worst_axis_1e-16_ohm_m2": 80.4}, "structure": {"cell": {"a": 12.417, "b": 4.202, "c": 10.714}, "sites": [["Y", "4c", 0.0227, 0.25, 0.1182], ["Y", "4c", 0.1046, 0.25, 0.4199], ["Y", "4c", 0.3008, 0.25, 0.1641], ["Ru", "4c", 0.1821, 0.25, 0.8883], ["Si", "4c", 0.0421, 0.25, 0.7032], ["Si", "4c", 0.3207, 0.25, 0.5064], ["Si", "4c", 0.3416, 0.25, 0.7485]], "relaxed_in": "r²SCAN", "starting_structure": "a guess, made by putting other elements into another crystal's structure, and relaxing or resizing it with learned potentials"}, "ground_state": {"method": "r²SCAN", "program": "dft", "energy_above_hull_meV_per_atom": 37, "magnetic_order": "none"}, "notes_on_the_results": {"notes": ["The plasma frequency is 2.45 eV along b, 1.55 along a and 1.19 along c, with a root mean square of 1.81. On their own k-mesh, these sums have 0.43 states per eV and atom at the Fermi level.", "The resistivity times λ is 23.4 × 10⁻¹⁶ Ω m² along b, 48.7 along a and 80.4 along c, with a harmonic mean of 39.6.", "The remaining notes are on the crystal's structure and ground state.", "The crystal lies 37 meV per atom above another structure of this formula, one from Alexandria in space group C2/m."]}, "run_times": {"this_property": ["r²SCAN single point with band energies, 10 runs (28 atoms, 84 k-points): from 16 s (bands at 84 k-points) to 96 s (bands at 606 k-points) on 16 vCPUs, summing to 8.5 min.", "BoltzTraP2, band interpolation and Boltzmann transport, 5 runs (28 atoms, 14 bands): from 2 s (84 irreducible k-points) to 15 s (1,212 irreducible k-points) on 4 vCPUs (AMD EPYC), summing to 26 s.", "Together these used 2.3 vCPU-hours."]}}